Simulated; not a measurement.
{"formula": "MoRh5Zn4", "space_group": "P4/mmm", "property": "orbital make-up of the electronic states", "method": {"name": "r²SCAN, with Löwdin's projections of the states", "program": "our DFT code", "known_error": "In our tests on 61 crystals, our DFT code and VASP agreed within 0.05 eV on a centre and 1 point on a share nine times in ten, but another choice of orbitals often changes a share by 10 to 60% of itself, and typically moves a centre by 0.1 eV, or by 0.3 for an early metal's d and 0.7 for a metal's p."}, "notes": ["Our DFT code projects the states on free atoms' orbitals, made orthogonal by Löwdin's method, and our own script averages over energy, so counts and shares are approximate.", "A shell's centre is the mean energy of the middle 80% of its filled states, over all its element's atoms, and its marks are the means around their 10% and 90% points. Its count includes its share of the bonds, so a formally empty shell has one too.", "In our tests against measurement (in arXiv:1505.05245 and arXiv:2007.11150), r²SCAN put the d states of Zn and Cd 1.6 to 3.2 eV too high.", "Energies are from the Fermi level, and states are counted down to −12 eV, or −17 for Mo 4d and Zn 3d. A shell may have gaps between its marks, so its centre is a mean and needn't be a level. Weight in a distant band can pull a mark far out, and the centre too.", "Densities of states are of both spins, and are converged to about 5%, except beside narrow peaks and in dips. Those at the Fermi level are averaged over about 0.1 eV, so beside a steep edge they take in its tail.", "The rest of the states lies in shells that aren't named, such as most elements' outer s, or in no orbital, as between the atoms. Most metals' empty p shells aren't projected on, so their neighbours' counts and shares take in part of that weight."], "structure": {"cell": {"a": 2.918, "c": 15.893}, "sites": [["Mo", "1a", 0, 0, 0], ["Rh", "1d", 0.5, 0.5, 0.5], ["Rh", "2h", 0.5, 0.5, 0.1093], ["Rh", "2h", 0.5, 0.5, 0.306], ["Zn", "2g", 0, 0, 0.2105], ["Zn", "2g", 0, 0, 0.4031]], "relaxed_in": "r²SCAN", "starting_structure": "a calculated one from the Alexandria database"}, "values": {"filled_shells": {"Mo 4d": {"electrons_per_atom": 5.0, "centre_eV": -2.77, "lower_mark_eV": -4.9, "upper_mark_eV": -0.4}, "Rh 4d": {"electrons_per_atom": 8.6, "centre_eV": -2.33, "lower_mark_eV": -5.0, "upper_mark_eV": -0.6}, "Zn 3d": {"electrons_per_atom": 10.0, "centre_eV": -6.86, "lower_mark_eV": -7.3, "upper_mark_eV": -5.8}}, "states_at_the_fermi_level_per_eV_per_atom": 0.54, "mean_states_per_eV_per_atom_in_ranges_from_the_fermi_level": {"−1.5 to 0 eV": 1.13, "−0.3 to 0 eV": 0.71, "0 to 0.3 eV": 0.48, "0 to 1.5 eV": 0.41}, "shares_at_the_fermi_level_percent": {"Rh 4d": 60, "Mo 4d": 20, "Zn 3d": 1, "the rest": 19}, "states_at_the_fermi_level_per_eV_per_atom_of_its_element": {"Mo 4d": 1.06, "Rh 4d": 0.65, "Zn 3d": 0.019}}, "ground_state": {"method": "r²SCAN", "program": "our DFT code", "energy_above_hull_meV_per_atom": 37, "magnetic_order": "none"}, "notes_on_the_results": {"notes": ["Within 1.5 eV of the Fermi level the density of states, per eV and atom and averaged over about 0.1 eV, is highest (1.50) at −0.75 eV. Within 1.5 eV of the Fermi level it is lowest (0.31) at +0.70 eV."]}, "run_times": {"this_property": ["Our DFT code, r²SCAN single point with density of states (10 atoms, 432 k-points, 2,420-point k-mesh for the density of states): 14 s on 16 vCPUs (AMD EPYC)."]}}